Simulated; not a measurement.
{"formula": "Hg3AsSe4I", "space_group": "P6_3mc", "property": "orbital make-up of the electronic states", "method": {"name": "r²SCAN+rVV10, with Löwdin's projections of the states", "program": "our DFT code", "known_error": "In our tests on 61 crystals, our DFT code and VASP agreed within 0.05 eV on a centre and 1 point on a share nine times in ten, but another choice of orbitals often changes a share by 10 to 60% of itself, and typically moves a centre by 0.1 eV, or by 0.3 for an early metal's d and 0.7 for a metal's p."}, "notes": ["Our DFT code projects the states on free atoms' orbitals, made orthogonal by Löwdin's method, and our own script averages over energy, so counts and shares are approximate.", "A shell's centre is the mean energy of the middle 80% of its filled states, over all its element's atoms, and its marks are the means around their 10% and 90% points. Its count includes its share of the bonds, so a formally empty shell has one too.", "Energies are from the valence-band top, and states are counted down to −17 eV. A shell may have gaps between its marks, so its centre is a mean and needn't be a level. Weight in a distant band can pull a mark far out, and the centre too.", "The shares of the highest filled and the lowest empty state are means over any states that are degenerate with them. Those within 0.3 eV can differ, since a flatter band nearby can outweigh that state.", "These states are calculated without spin–orbit coupling, which would split Hg 5d, I 5p and Se 4p.", "The remaining notes are on the crystal's structure and ground state.", "The gap in r²SCAN+rVV10 is typically 20 to 30% too narrow, by our tests.", "With spin–orbit coupling a gap in r²SCAN+rVV10 is usually too narrow, so it needn't be nearer the real one than the gap without."], "caution": "Some of these results are doubtful; see the notes after them.", "values": {"filled_shells": {"Hg 5d": {"electrons_per_atom": 9.9, "centre_eV": -6.27, "lower_mark_eV": -6.7, "upper_mark_eV": -5.3}, "As 4s": {"electrons_per_atom": 1.8, "centre_eV": -10.24, "lower_mark_eV": -14.4, "upper_mark_eV": -3.2}, "As 4p": {"electrons_per_atom": 2.9, "centre_eV": null, "lower_mark_eV": null, "upper_mark_eV": -1.0}, "Se 4p": {"electrons_per_atom": 4.6, "centre_eV": -2.32, "lower_mark_eV": null, "upper_mark_eV": -0.5}, "I 5p": {"electrons_per_atom": 5.6, "centre_eV": -1.42, "lower_mark_eV": -4.0, "upper_mark_eV": -0.4}}, "shares_within_0.3_eV_of_the_valence_band_top_percent": {"Se 4p": 64, "I 5p": 20, "As 4p": 5, "Hg 5d": 5, "As 4s": 2, "the rest": 4}, "shares_within_0.3_eV_of_the_conduction_band_bottom_percent": {"Se 4p": 30, "As 4p": 14, "I 5p": 2, "Hg 5d": 1, "As 4s": 1, "the rest": 51}, "shares_of_the_highest_filled_state_percent": {"Se 4p": 64, "I 5p": 15, "As 4p": 9, "As 4s": 5, "Hg 5d": 4, "the rest": 4}, "shares_of_the_lowest_empty_state_percent": {"Se 4p": 27, "As 4p": 13, "As 4s": 1, "Hg 5d": 1, "I 5p": 1, "the rest": 56}}, "structure": {"cell": {"a": 7.75, "c": 9.986}, "sites": [["Hg", "6c", 0.4965, 0.5035, 0], ["As", "2a", 0, 0, 0.011], ["Se", "2b", "1/3", "2/3", 0.1381], ["Se", "6c", 0.1509, 0.8491, 0.3788], ["I", "2b", "1/3", "2/3", 0.7211]], "relaxed_in": "r²SCAN+rVV10", "starting_structure": "a measured one from the Crystallography Open Database"}, "ground_state": {"method": "r²SCAN+rVV10", "program": "our DFT code", "energy_above_hull_meV_per_atom": 0, "magnetic_order": "none"}, "notes_on_the_results": {"notes": ["Part of As 4p lies far down, among the s bands, which pull its lower mark down to −10.6 eV, and can pull its centre too, which comes out at −3.64 eV, so neither is given as a value.", "Part of Se 4p lies far down, among the s bands, which pull its lower mark down to −5.9 eV, so that isn't given as a value.", "The rest of the states lies in shells that aren't named, such as most elements' outer s, or in no orbital, as between the atoms. At the conduction-band bottom it is so large that the named shells are a poor description. Most metals' empty p shells aren't projected on, so their neighbours' counts and shares take in part of that weight.", "The remaining notes are on the crystal's structure and ground state.", "The ground state's band edges weren't searched for again with spin–orbit coupling, so its gap with that may be too wide."]}, "run_times": {"this_property": ["Our DFT code, r²SCAN+rVV10 single point with density of states (18 atoms, 48 k-points, 486-point k-mesh for the density of states): 71 s on 16 vCPUs (AMD EPYC)."]}}